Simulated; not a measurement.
{"material": "P6/mmm TaB₂(10-11) on Pm-3m LaZn(110)", "family": "joints between two conductors", "design": {"substrate": "LaZn", "film": "TaB2", "fit": 1}, "method": "One abrupt interface between two stoichiometric slabs in vacuum, at 0 K, with the film strained to the substrate. Indices are on the axes of each space group's standard setting. Each crystal was relaxed beforehand in r²SCAN+rVV10 in VASP. The learned potential PET-MAD ranked its faces and endings, and with D3 chose the arrangement, and but for magnetic metals and some other magnets set the film's thinning and inner displacements and each slab's far face, which DFT holds as they are. r²SCAN+rVV10 in our DFT code (PAW, 480 eV, dipole correction) relaxed up to 6 Å on each side of the interface, and the same atoms of each slab alone, for up to three pairs of endings. The values are those of the pair with the highest work of separation less the cost of its two cuts, which is the potential's less what the bare slabs gain in DFT.", "check_against_measurements": {"summary": "The works were compared with published values for 30 pairs. The 6 pairs of solid elements, whose values rest on estimated surface energies, were 0.27 J/m² off (root mean square), but the 24 of a metal on a carbide, nitride or boride, mostly measured as liquid drops and then raised by 28% (the median by which the solid metals' calculated surface energies exceed their liquids' measured surface tensions), were 1.3 J/m² too high on average, and their differences hardly beat predicting none (1.15 against 1.26 J/m²). The work functions of 41 faces, nearly all of elements, were 0.31 eV off, and 0.11 eV too low on average. Works between other compounds, and the distance, are unchecked. About a fifth of the library was added after this comparison: most of its magnets, ordered alloys and semimetals, every crystal of over 24 atoms, and those with Pr, Nd or a noble gas.", "properties": {"work of separation": {"bar": "missed, with an error in a change of 1.18 J/m², against a bar of 0.45 and 1.44 for predicting no change", "least_change_taken_as_resolved": "1.45 J/m²"}, "contact potential": {"bar": "missed, with an error in a change of 0.41 eV, against a bar of 0.30 and 0.82 for predicting no change", "least_change_taken_as_resolved": "0.45 eV"}}}, "warnings": ["Nothing tests how far the two crystals would react in time, or whether this interface could be grown. Other faces, endings or oxygen contents can give very different values."], "substrate": {"formula": "LaZn", "space_group": "Pm-3m", "lattice_lengths_A": [3.736, 3.736, 3.736], "face": "(110)", "cells_in_the_ending": 1, "outer_planes_before_relaxing": "LaZn, LaZn at 2.6 Å", "on_the_relaxed_bare_face": "each element's outermost atom lies at a depth of 0.0 Å for La and 0.3 Å for Zn", "bare_work_function_eV": 3.09}, "film": {"formula": "TaB2", "space_group": "P6/mmm", "lattice_lengths_A": [3.082, 3.082, 3.31], "face": "(10-11)", "cells_in_the_ending": 1, "outer_planes_before_relaxing": "B, Ta at 0.3 Å, B at 0.7 Å, B at 2.1 Å", "on_the_relaxed_bare_face": "each element's outermost atom lies at a depth of 0.0 Å for B and 0.4 Å for Ta", "note": "The lattice lengths are the unstrained crystal's, and the bare levels the strained film's.", "bare_work_function_eV": 4.51}, "fit": "6 cells of TaB₂(10-11) on 4 of LaZn(110), with [1-210] along [1-12], in 79.0 Å² and 148 atoms; the film is strained by +1.5% and −1.0% in the plane and +0.2% along its normal", "values": {"work_of_separation_J_per_m2": 2.54, "shortest_distance_across_A": 2.26, "contact_potential_eV": 1.42}, "standard_errors": {}, "definitions": {"work_of_separation_J_per_m2": "The energy to part the interface into two relaxed slabs, with the film still strained.", "shortest_distance_across_A": "The shortest distance between an atom of the substrate and one of the film.", "contact_potential_eV": "The film's work function less the substrate's, on the bare faces that join."}, "search": ["the learned potential PET-MAD, with D3's dispersion, relaxed 32 placings, and has a work of separation of 2.91 J/m² for this one", "LaZn ends, before relaxing and in one cell of its face, in LaZn, LaZn at 2.6 Å", "TaB₂ ends, before relaxing and in one cell of its face, in B, Ta at 0.3 Å, B at 0.7 Å, B at 2.1 Å"], "other_endings": [], "bonding": "shortest distance across 2.26 Å (B–Zn, the film's atom first); contacts within 1.17 times their covalent radii and 0.7 Å of both atoms' shortest: B–Zn 6.3 per nm² at 2.26–2.37 Å, B–La 8.9 per nm² at 2.61–3.15 Å, Ta–Zn 5.1 per nm² at 2.68–2.97 Å, Ta–La 3.8 per nm² at 3.07–3.39 Å", "structure": {"cell_A": [[7.473, 5.284, 0.0], [-7.473, 5.284, 0.0], [0.0, 0.0, 38.4]], "symbols": "La Zn La Zn La Zn La Zn La Zn La Zn La Zn La Zn La Zn La Zn La Zn La Zn La Zn La Zn La Zn La Zn La Zn La Zn La Zn La Zn B Ta B B Ta B B Ta B B Ta B B Ta B B Ta B B Ta B B Ta B B Ta B B Ta B B Ta B B Ta B B Ta B B Ta B B Ta B B Ta B B Ta B B Ta B B Ta B B Ta B B Ta B B Ta B B Ta B B Ta B B Ta B B Ta B B Ta B B Ta B B Ta B B Ta B B Ta B B Ta B B Ta B B Ta B B Ta B B Ta B", "substrate_atoms": 40, "positions_from_the_learned_potential_A": [[-3.74, 5.27, 7.34], [-1.86, 7.91, 7.48], [-3.73, 7.93, 10.03], [-1.86, 5.29, 9.85], [-3.74, 5.28, 12.58], [-1.87, 7.93, 12.58], [3.45, 2.5, 15.23], [-1.86, 5.23, 15.0], [-2.86, 5.34, 17.85], [-1.38, 8.13, 18.12], [-0.0, 10.55, 7.34], [1.87, 2.63, 7.48], [0.0, 2.64, 10.03], [-5.6, 5.29, 9.85], [0.0, 0.0, 12.58], [1.87, 2.64, 12.58], [-0.17, 2.71, 15.49], [-5.68, 5.24, 15.04], [-7.33, 5.27, 17.65], [1.58, 2.5, 18.38], [-0.0, 5.27, 7.34], [1.87, 7.91, 7.48], [0.0, 7.93, 10.03], [1.87, 5.29, 9.85], [-0.0, 5.28, 12.58], [1.87, 7.93, 12.58], [-0.34, 7.92, 15.19], [1.9, 5.26, 15.07], [0.53, 5.96, 17.81], [2.62, 8.25, 18.44], [3.74, 5.27, 7.34], [-1.86, 2.63, 7.48], [-3.73, 2.64, 10.03], [5.61, 5.29, 9.85], [3.74, 5.28, 12.58], [-1.87, 2.64, 12.58], [3.49, 7.96, 15.32], [5.45, 5.4, 15.16], [3.74, 4.55, 17.82], [-2.28, 2.23, 18.02], [5.33, 4.65, 31.06], [3.05, 5.24, 30.65], [4.46, 3.24, 30.71], [-2.36, 7.61, 29.01], [5.29, 4.71, 28.66], [-0.78, 8.0, 28.33], [3.63, 4.42, 26.94], [-2.43, 7.71, 26.6], [5.2, 4.84, 26.25], [-1.62, 9.2, 24.86], [3.53, 4.57, 24.52], [-2.54, 7.87, 24.17], [4.35, 6.05, 22.79], [-1.72, 9.34, 22.41], [3.44, 4.69, 22.1], [4.1, 3.78, 20.59], [4.3, 6.19, 20.45], [5.69, 4.19, 19.95], [1.6, 7.29, 31.06], [-0.69, 7.88, 30.65], [0.73, 5.88, 30.71], [1.37, 4.97, 29.01], [1.56, 7.35, 28.66], [2.96, 5.36, 28.33], [-0.11, 7.06, 26.94], [1.3, 5.07, 26.6], [1.46, 7.48, 26.25], [2.12, 6.56, 24.86], [-0.21, 7.21, 24.52], [1.19, 5.22, 24.18], [0.6, 8.69, 22.79], [2.02, 6.69, 22.45], [-0.3, 7.33, 22.11], [0.36, 6.38, 20.64], [0.54, 8.77, 20.43], [1.96, 6.78, 20.06], [2.84, 2.89, 31.06], [0.56, 3.47, 30.65], [1.97, 1.47, 30.71], [-4.85, 5.85, 29.01], [2.8, 2.95, 28.66], [-3.27, 6.24, 28.33], [1.14, 2.65, 26.94], [-4.92, 5.95, 26.6], [2.71, 3.08, 26.25], [-4.11, 7.44, 24.86], [1.03, 2.81, 24.53], [-5.03, 6.1, 24.17], [1.86, 4.29, 22.81], [3.26, 2.31, 22.44], [0.94, 2.93, 22.11], [1.62, 2.01, 20.66], [1.76, 4.39, 20.48], [3.21, 2.41, 20.0], [-0.89, 5.53, 31.06], [-3.18, 6.12, 30.65], [-1.76, 4.12, 30.71], [-1.12, 3.2, 29.01], [-0.94, 5.59, 28.66], [0.47, 3.6, 28.33], [-2.6, 5.3, 26.94], [-1.19, 3.3, 26.6], [-1.03, 5.72, 26.25], [-0.37, 4.79, 24.86], [-2.7, 5.45, 24.53], [-1.3, 3.46, 24.17], [-1.89, 6.93, 22.8], [-0.48, 4.93, 22.44], [-2.81, 5.57, 22.11], [-2.17, 4.65, 20.6], [-1.96, 7.04, 20.47], [-0.58, 5.03, 20.06], [0.35, 1.13, 31.06], [-1.93, 1.71, 30.65], [6.96, 5.0, 30.71], [0.13, 9.37, 29.01], [0.31, 1.18, 28.66], [-5.76, 4.48, 28.33], [6.12, 6.18, 26.94], [0.06, 9.47, 26.6], [0.22, 1.32, 26.25], [-6.6, 5.68, 24.86], [-1.46, 1.05, 24.52], [-0.05, 9.62, 24.17], [-0.64, 2.53, 22.77], [-6.71, 5.81, 22.45], [-1.53, 1.17, 22.09], [6.6, 5.53, 20.57], [-0.7, 2.64, 20.39], [0.72, 0.65, 20.1], [-3.39, 3.77, 31.06], [-5.67, 4.36, 30.65], [3.22, 7.64, 30.71], [3.86, 6.73, 29.01], [-3.43, 3.83, 28.66], [-2.02, 1.84, 28.33], [2.38, 8.82, 26.94], [3.79, 6.83, 26.6], [-3.52, 3.96, 26.25], [-2.86, 3.03, 24.86], [-5.2, 3.69, 24.53], [3.69, 6.98, 24.17], [-4.38, 5.17, 22.8], [-2.96, 3.18, 22.43], [-5.29, 3.8, 22.12], [2.86, 8.15, 20.71], [-4.5, 5.27, 20.47], [-3.06, 3.3, 19.99]], "relaxed_positions_A": [[-3.74, 5.27, 7.34], [-1.86, 7.91, 7.48], [-3.73, 7.93, 10.03], [-1.86, 5.29, 9.85], [-3.74, 5.28, 12.58], [-1.87, 7.93, 12.58], [3.63, 2.65, 15.24], [-1.79, 5.33, 15.08], [-3.25, 5.47, 17.79], [-1.45, 8.1, 18.18], [-0.0, 10.55, 7.34], [1.87, 2.63, 7.48], [0.0, 2.64, 10.03], [-5.6, 5.29, 9.85], [0.0, 0.0, 12.58], [1.87, 2.64, 12.58], [-0.07, 2.71, 15.48], [-5.61, 5.33, 15.12], [-7.56, 5.36, 17.78], [1.62, 2.55, 18.38], [-0.0, 5.27, 7.34], [1.87, 7.91, 7.48], [0.0, 7.93, 10.03], [1.87, 5.29, 9.85], [0.0, 5.28, 12.58], [1.87, 7.93, 12.58], [-0.1, 8.0, 15.21], [1.86, 5.29, 15.06], [0.36, 5.77, 17.87], [2.51, 8.13, 18.39], [3.74, 5.27, 7.34], [-1.86, 2.63, 7.48], [-3.73, 2.64, 10.03], [5.61, 5.29, 9.85], [3.74, 5.28, 12.58], [-1.87, 2.64, 12.58], [3.63, 7.94, 15.29], [5.53, 5.37, 15.1], [3.68, 4.73, 17.82], [-2.32, 2.36, 18.13], [5.32, 4.61, 31.15], [3.04, 5.19, 30.74], [4.45, 3.19, 30.8], [-2.38, 7.56, 29.1], [5.28, 4.66, 28.75], [-0.79, 7.96, 28.42], [3.62, 4.37, 27.04], [-2.45, 7.66, 26.69], [5.18, 4.79, 26.34], [-1.63, 9.15, 24.96], [3.51, 4.51, 24.62], [-2.55, 7.81, 24.26], [4.34, 5.99, 22.86], [-1.74, 9.29, 22.51], [3.44, 4.64, 22.18], [4.08, 3.72, 20.65], [4.3, 6.13, 20.55], [5.67, 4.13, 20.02], [1.58, 7.25, 31.15], [-0.7, 7.83, 30.74], [0.71, 5.83, 30.8], [1.36, 4.92, 29.1], [1.54, 7.3, 28.75], [2.95, 5.32, 28.42], [-0.12, 7.01, 27.04], [1.29, 5.02, 26.69], [1.45, 7.44, 26.34], [2.1, 6.51, 24.96], [-0.24, 7.16, 24.62], [1.19, 5.16, 24.27], [0.59, 8.62, 22.86], [2.0, 6.64, 22.54], [-0.32, 7.27, 22.19], [0.35, 6.32, 20.7], [0.51, 8.71, 20.52], [1.94, 6.7, 20.08], [2.83, 2.84, 31.15], [0.54, 3.43, 30.74], [1.96, 1.43, 30.8], [-4.87, 5.8, 29.1], [2.79, 2.9, 28.75], [-3.28, 6.2, 28.42], [1.12, 2.61, 27.04], [-4.94, 5.9, 26.69], [2.69, 3.03, 26.34], [-4.13, 7.39, 24.96], [1.01, 2.75, 24.62], [-5.04, 6.05, 24.27], [1.85, 4.22, 22.88], [3.25, 2.25, 22.54], [0.93, 2.87, 22.21], [1.6, 1.95, 20.73], [1.76, 4.32, 20.58], [3.18, 2.34, 20.05], [-0.91, 5.49, 31.15], [-3.19, 6.07, 30.74], [-1.78, 4.07, 30.8], [-1.13, 3.16, 29.1], [-0.95, 5.54, 28.75], [0.46, 3.55, 28.42], [-2.61, 5.25, 27.04], [-1.2, 3.26, 26.69], [-1.04, 5.68, 26.34], [-0.39, 4.75, 24.96], [-2.73, 5.39, 24.63], [-1.3, 3.4, 24.27], [-1.9, 6.87, 22.87], [-0.5, 4.88, 22.55], [-2.82, 5.51, 22.19], [-2.18, 4.6, 20.63], [-1.97, 6.98, 20.56], [-0.57, 4.96, 20.2], [0.34, 1.08, 31.15], [-1.95, 1.67, 30.74], [6.94, 4.95, 30.8], [0.11, 9.32, 29.1], [0.3, 1.14, 28.75], [-5.77, 4.44, 28.42], [6.11, 6.13, 27.04], [0.04, 9.42, 26.69], [0.2, 1.27, 26.34], [-6.62, 5.63, 24.96], [-1.48, 0.99, 24.62], [-0.06, 9.56, 24.26], [-0.65, 2.47, 22.85], [-6.73, 5.76, 22.56], [-1.55, 1.12, 22.18], [6.59, 5.45, 20.68], [-0.72, 2.6, 20.48], [0.71, 0.58, 20.22], [-3.4, 3.72, 31.15], [-5.68, 4.31, 30.74], [3.2, 7.6, 30.8], [3.85, 6.68, 29.1], [-3.44, 3.78, 28.75], [-2.04, 1.79, 28.42], [2.37, 8.77, 27.04], [3.78, 6.78, 26.69], [-3.53, 3.91, 26.34], [-2.88, 2.99, 24.96], [-5.21, 3.63, 24.63], [3.68, 6.93, 24.26], [-4.4, 5.11, 22.87], [-2.99, 3.14, 22.53], [-5.31, 3.73, 22.2], [2.84, 8.08, 20.74], [-4.52, 5.21, 20.57], [-3.09, 3.25, 20.06]], "largest_force_eV_per_A": 0.062}, "run_times": ["structure search with the learned potential PET-MAD and D3 (148 atoms): 246 s on 16 vCPUs (AMD EPYC).", "r²SCAN+rVV10 relaxation of a slab in our DFT code, 2 runs (108 to 148 atoms): 141 to 352 s each on 16 vCPUs (Intel Xeon).", "r²SCAN+rVV10 single point of a slab in our DFT code, 3 runs (40 to 148 atoms): 42 to 245 s each on 16 vCPUs (AMD EPYC).", "r²SCAN+rVV10 relaxation of a slab in our DFT code (40 atoms): 98 s on 16 vCPUs (AMD EPYC)."]}